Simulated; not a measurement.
{"formula": "Hf2IrCu", "space_group": "Fm-3m", "property": "plasma frequency and Fermi velocity", "method": {"name": "r²SCAN", "program": "The DFT code and BoltzTraP2 26.3.1", "known_error": "In our tests on 28 metals, its plasma frequencies missed the measured ones by 13% in the median and were mostly too high, most of all in the magnets Fe and FeSn, at 1.7 and 2.6 times the measured."}, "notes": ["BoltzTraP2 interpolated the bands from 256 irreducible k-points. The sums over the Fermi surface are at 300 K, without spin–orbit coupling. The plasma frequency is Drude's, unscreened. All electrons are taken to have one mean free path λ, which isn't calculated. Correlations that make electrons heavier are left out."], "structure": {"cell": {"a": 6.497}, "sites": [["Hf", "8c", 0.25, 0.25, 0.25], ["Ir", "4a", 0, 0, 0], ["Cu", "4b", 0.5, 0.5, 0.5]], "relaxed_in": "r²SCAN", "starting_structure": "a calculated one from the Materials Project"}, "values": {"plasma_frequency_eV": 4.44, "rms_fermi_velocity_1e5_m_per_s": 4.37, "resistivity_times_mean_free_path_1e-16_ohm_m2": 11.7}, "ground_state": {"method": "r²SCAN", "program": "dft", "energy_above_hull_meV_per_atom": 61, "magnetic_order": "none"}, "notes_on_the_results": {"notes": ["On their own k-mesh, these sums have 0.68 states per eV and atom at the Fermi level.", "The remaining notes are on the crystal's structure and ground state.", "The crystal lies 61 meV per atom above another structure of this formula, one built by analogy with a form of Hf₂IrGa, in space group P2_1/m."]}, "run_times": {"this_property": ["r²SCAN single point with band energies, 5 runs (4 atoms, 9×9×9 k-mesh): from 7 s (bands at 45 k-points) to 21 s (bands at 320 k-points) on 4 vCPUs, summing to 62 s.", "BoltzTraP2, band interpolation and Boltzmann transport, 3 runs (4 atoms, 4 bands): from 4 s (104 irreducible k-points) to 8 s (256 irreducible k-points) on 4 vCPUs (AMD EPYC), summing to 17 s.", "Together these used 5.3 vCPU-minutes."]}}